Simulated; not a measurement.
{"material": "amorphous In₄₁Sn₃₂Zn₂₇ oxide", "family": "amorphous oxide semiconductors", "design": {"base": "In", "second": "Zn", "second_percent": 27, "third": "Sn", "third_percent": 32, "fourth": null, "fourth_percent": 0}, "nominal_atomic_percent": {"In": 16.24, "O": 60.4, "Sn": 12.67, "Zn": 10.69}, "method": "One cell of this glass, which learned potentials quenched from the melt and DFT then relaxed. One cell's values scatter about the glass's. Springs kept the hot anions from pairing. So fast a quench leaves more disorder than a real glass has, and the composition may really crystallise or unmix. VASP then calculated the cells in r²SCAN+rVV10 at one k-point, without spin. A cell counts as relaxed if no force is over 0.15 eV/Å. A learned potential proposes how the ions follow a strain or a field, and directions in which it slides are pinned. That can leave one cell's modulus a fifth too high. The moduli are Voigt's averages, an upper bound. Neighbours are counted within 1.32 times the cation's usual distance to its three nearest anions, and their means are over the cations. The mean bond length averages each kind of bond's median. The formation energy is from the elements' crystals and molecules, whose runs had their own cutoff and k-meshes, with no correction. The electrons' responses are plain r²SCAN's. ε∞ is from our DFT code, by perturbation theory on a 3×3×3 mesh, with the cells as VASP had relaxed them. The ions' part of κ is VASP's, with Born charges from a finite field at one k-point. The spectrum is VASP's, of independent electrons on a 3×3×3 mesh, with the empty bands raised by HSE06's shift. Tauc's line is fitted where α is 30,000 to 200,000 per cm, and no gap is given where it ends well below the cells' lowest transitions. The index is at 633 nm, from our DFT code's ε∞, with that spectrum's dispersion.", "check_against_measurements": {"summary": "Against measurements on dense films and bulk glasses of oxides and oxynitrides, this method's mean error, and its root-mean-square error in a change, were: density 1% low and 5% (45 cases); Young's modulus 18% low and 21% (29 cases); index 1% high and 3% (34 cases); dielectric constant κ 3% low and 37% (76 cases); Tauc gap 13% low and 23% (31 cases, and 1 with no value). Over amorphous materials of all sorts, they were 1% high and 2% for 50 bond lengths, and 1% high and 13% for 53 coordination numbers. No formation energy or thermal conductivity was compared. Those cases had ε∞ from VASP's finite field at one k-point, so the index and κ with our DFT code's ε∞ haven't been compared with measurements.", "properties": {"density": {"bar": "met", "least_change_taken_as_resolved": "12%"}, "Young's modulus": {"bar": "missed, with an error in a change of 21% (23% among films), against a bar of 11% and 64% for predicting no change", "least_change_taken_as_resolved": "26%"}, "refractive index": {"bar": "missed, with an error in a change of 4.1% among films, against a bar of 3.5% and 19% for predicting no change", "least_change_taken_as_resolved": "7%"}, "dielectric constant κ": {"bar": "missed, with an error in a change of 37% (45% among films), against a bar of 15% and 90% for predicting no change", "least_change_taken_as_resolved": "57%"}, "mean bond length": {"bar": "missed, with an error in a change of 2.7% among films, against a bar of 2% and 22% for predicting no change", "least_change_taken_as_resolved": "4%"}, "mean coordination number": {"bar": "missed, with an error in a change of 13% (15% among films), against a bar of 10% and 69% for predicting no change", "least_change_taken_as_resolved": "17%"}}}, "atoms_in_the_cell": {"In": 16, "O": 61, "Sn": 13, "Zn": 11}, "density_g_per_cm3": 6.552, "youngs_modulus_gpa": 108.159, "mean_coordination": 5.45, "mean_bond_length_angstrom": 2.106, "formation_energy_ev_per_atom": -1.738, "static_dielectric_constant": 14.976, "refractive_index": 2.161, "bulk_modulus_gpa": 105.229, "shear_modulus_gpa": 40.701, "electronic_dielectric_constant": 4.398, "hse06_gap_between_levels_at_gamma_ev": 2.251, "failures": [], "structure_from_the_learned_potential": {"cubic_cell_side_angstrom": 10.904, "positions_angstrom": {"In": [[9.68, 9.453, 1.298], [0.57, 6.0, 6.541], [2.813, 1.838, 4.458], [3.398, 6.464, 4.955], [2.077, 8.701, 9.81], [2.124, 5.679, 9.359], [0.462, 0.549, 9.86], [2.934, 2.526, 10.322], [8.049, 9.076, 5.893], [7.565, 5.808, 6.928], [8.755, 2.484, 9.058], [5.115, 8.339, 7.79], [7.957, 10.301, 9.249], [8.303, 6.77, 3.173], [10.581, 10.761, 6.763], [3.722, 7.56, 1.751]], "O": [[9.587, 6.601, 7.346], [0.731, 9.925, 8.52], [5.136, 8.661, 3.058], [10.839, 4.067, 5.535], [0.976, 5.266, 2.41], [2.748, 3.03, 6.189], [6.994, 6.129, 10.513], [5.045, 2.33, 7.328], [9.932, 2.42, 2.965], [3.532, 0.275, 5.694], [8.912, 0.132, 5.371], [4.812, 2.824, 3.789], [6.154, 10.143, 6.037], [7.739, 8.332, 1.807], [2.266, 8.686, 2.909], [6.184, 3.723, 10.376], [9.082, 9.514, 7.662], [10.229, 6.364, 10.074], [2.02, 3.083, 3.104], [5.997, 0.297, 0.955], [7.289, 1.173, 8.559], [3.46, 0.401, 2.921], [9.104, 5.444, 1.738], [7.079, 2.781, 2.057], [8.635, 4.048, 7.689], [1.303, 7.398, 8.207], [9.362, 0.798, 10.573], [9.004, 8.835, 10.279], [3.428, 9.361, 0.466], [3.603, 5.889, 3.049], [0.757, 9.329, 5.714], [6.022, 0.319, 3.683], [3.669, 4.185, 9.031], [1.798, 6.995, 0.182], [1.788, 4.202, 0.056], [10.46, 7.718, 2.214], [4.072, 7.067, 9.135], [8.902, 3.364, 0.056], [2.045, 1.687, 8.432], [6.2, 9.143, 9.582], [4.185, 5.745, 0.652], [0.681, 9.679, 0.331], [4.378, 1.044, 9.586], [0.27, 10.349, 2.976], [9.262, 8.103, 4.502], [4.083, 2.907, 1.144], [5.846, 5.139, 7.926], [3.883, 8.336, 5.81], [1.759, 1.124, 0.474], [7.385, 2.779, 5.169], [7.947, 5.341, 4.88], [5.102, 5.09, 5.379], [6.803, 7.679, 6.828], [3.486, 9.724, 8.169], [1.247, 6.812, 4.804], [8.574, 0.04, 2.265], [2.822, 5.655, 6.783], [0.701, 1.353, 5.531], [10.402, 1.659, 8.065], [6.574, 5.416, 2.564], [0.707, 4.457, 8.158]], "Sn": [[7.431, 4.577, 0.893], [8.808, 1.824, 1.437], [0.027, 6.175, 0.984], [0.897, 2.792, 6.975], [0.451, 8.445, 3.938], [4.242, 4.198, 7.002], [5.213, 1.62, 2.229], [5.187, 5.462, 9.832], [3.718, 0.809, 7.644], [2.85, 4.45, 1.837], [6.324, 4.135, 4.106], [2.014, 10.399, 1.755], [4.672, 9.872, 4.582]], "Zn": [[7.038, 0.927, 5.322], [4.919, 10.309, 10.539], [8.98, 3.67, 5.604], [7.35, 7.926, 10.84], [2.163, 8.786, 6.872], [0.276, 3.814, 3.495], [10.108, 0.763, 3.968], [9.814, 5.142, 8.761], [10.141, 8.052, 8.704], [6.709, 9.892, 2.309], [5.85, 2.301, 9.168]]}}, "structure_relaxed_by_dft": {"cubic_cell_side_angstrom": 10.875, "positions_angstrom": {"In": [[9.661, 9.433, 1.29], [0.557, 5.982, 6.526], [2.783, 1.824, 4.443], [3.381, 6.456, 4.941], [2.111, 8.666, 9.781], [2.093, 5.655, 9.334], [0.467, 0.541, 9.832], [2.933, 2.516, 10.288], [8.012, 9.071, 5.873], [7.544, 5.789, 6.892], [8.73, 2.473, 9.035], [5.108, 8.323, 7.753], [7.944, 10.268, 9.234], [8.275, 6.754, 3.163], [10.542, 10.739, 6.742], [3.721, 7.525, 1.745]], "O": [[9.546, 6.585, 7.32], [0.749, 9.903, 8.476], [5.134, 8.612, 3.073], [10.81, 4.059, 5.521], [0.986, 5.258, 2.418], [2.73, 3.048, 6.148], [6.989, 6.113, 10.455], [5.035, 2.316, 7.285], [9.881, 2.443, 2.973], [3.489, 0.266, 5.682], [8.864, 0.151, 5.371], [4.789, 2.815, 3.787], [6.091, 10.13, 6.074], [7.721, 8.31, 1.799], [2.272, 8.653, 2.912], [6.169, 3.713, 10.34], [9.053, 9.489, 7.642], [10.254, 6.333, 10.035], [1.993, 3.049, 3.076], [6.02, 0.296, 0.956], [7.271, 1.158, 8.517], [3.465, 0.383, 2.917], [9.081, 5.436, 1.722], [7.054, 2.779, 2.052], [8.587, 4.027, 7.667], [1.286, 7.381, 8.185], [9.334, 0.789, 10.554], [8.995, 8.798, 10.252], [3.44, 9.337, 0.48], [3.606, 5.853, 3.047], [0.75, 9.311, 5.693], [6.012, 0.311, 3.695], [3.654, 4.17, 9.002], [1.818, 6.977, 0.201], [1.77, 4.179, 0.062], [10.436, 7.7, 2.207], [4.051, 7.068, 9.114], [8.886, 3.358, 0.055], [2.053, 1.681, 8.393], [6.191, 9.11, 9.546], [4.19, 5.714, 0.651], [0.697, 9.643, 0.318], [4.378, 1.036, 9.564], [0.283, 10.334, 2.961], [9.225, 8.109, 4.475], [4.078, 2.887, 1.141], [5.82, 5.145, 7.893], [3.862, 8.318, 5.797], [1.761, 1.121, 0.479], [7.348, 2.779, 5.161], [7.938, 5.328, 4.844], [5.089, 5.085, 5.357], [6.768, 7.651, 6.76], [3.484, 9.688, 8.165], [1.233, 6.789, 4.789], [8.569, 0.044, 2.282], [2.808, 5.65, 6.775], [0.696, 1.351, 5.509], [10.377, 1.661, 8.048], [6.547, 5.411, 2.538], [0.688, 4.439, 8.142]], "Sn": [[7.41, 4.572, 0.877], [8.779, 1.824, 1.445], [0.04, 6.158, 0.988], [0.898, 2.79, 6.955], [0.448, 8.425, 3.925], [4.226, 4.186, 6.97], [5.206, 1.607, 2.231], [5.168, 5.456, 9.793], [3.724, 0.787, 7.626], [2.842, 4.423, 1.838], [6.304, 4.13, 4.081], [2.019, 10.364, 1.751], [4.641, 9.847, 4.571]], "Zn": [[6.981, 0.942, 5.368], [4.928, 10.279, 10.518], [8.959, 3.639, 5.577], [7.319, 7.908, 10.81], [2.145, 8.768, 6.865], [0.266, 3.818, 3.496], [10.062, 0.765, 3.956], [9.752, 5.129, 8.741], [10.132, 8.037, 8.678], [6.706, 9.859, 2.335], [5.839, 2.295, 9.131]]}}, "run_times": ["r²SCAN response to a field in our DFT code, 4 runs (96 to 101 atoms): 27 to 29 s each on one H100."]}